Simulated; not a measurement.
{"formula": "RuCuZnAl", "space_group": "Pmmm", "property": "Bader charges", "method": {"name": "r²SCAN, with Bader's analysis of the density", "program": "our DFT code", "known_error": "In our tests on over 100 crystals, our DFT code's and VASP's mean charges of an element differed by 0.01 e in the median, and by about 0.3 e at most, in perchlorates, where our DFT code's match a calculation with all the electrons."}, "notes": ["A Bader charge is not an oxidation state: in a salt it's usually smaller, and in an alloy it also counts how the atoms share the space.", "Our own script averages the atoms' charges, and gives any maximum of the density on a bond between two like atoms of a non-metal or metalloid to those atoms.", "Electrons between the atoms, as in an electride, count as an atom's unless the density has a maximum there."], "structure": {"cell": {"a": 3.124, "b": 4.004, "c": 4.14}, "sites": [["Ru", "1a", 0, 0, 0], ["Cu", "1g", 0, 0.5, 0.5], ["Zn", "1d", 0.5, 0, 0.5], ["Al", "1f", 0.5, 0.5, 0]], "relaxed_in": "r²SCAN", "starting_structure": "a calculated one from the Alexandria database"}, "values": {"mean_charges_e": {"Ru": -1.6, "Cu": -0.46, "Zn": 0.22, "Al": 1.84}, "mean_basin_volumes_Å3": {"Ru": 20.5, "Cu": 13.7, "Zn": 11.4, "Al": 6.2}}, "ground_state": {"method": "r²SCAN", "program": "our DFT code", "energy_above_hull_meV_per_atom": 58, "magnetic_order": "none"}, "run_times": {"this_property": ["Our DFT code, r²SCAN single point with Bader charges (4 atoms, 3,960 k-points): 27 s on 4 vCPUs (AMD EPYC)."]}}